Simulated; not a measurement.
{"series": "cyclo[CH(O)CHCHCHCH]* + O* → cyclo[CCH(O)CHCHCH]* + OH*, on the clean faces of conductors", "what_changes": "the face", "about": "These values are gathered from the members' own records, and the series may have further members that aren't given here. A pair of members is compared in the methods that have both. The methods disagree on it if two put it in opposite orders, each by more than any stated margin, and it's otherwise too close to tell if one is within that margin. Signs are counted likewise. A percentage is null where the mean size is within the margin. Agreement between methods doesn't show that they're right.", "quantities": [{"quantity": "the reaction's energy, in eV", "methods_and_checks": ["Plane-wave PAW DFT. rev-vdW-DF2 made the structures and vibrations, from starts that learned potentials proposed, and r²SCAN+rVV10, optB88-vdW and RPBE are single points on those structures. optB88-vdW is close kin to rev-vdW-DF2, so their agreement shows little, and RPBE has no dispersion, so it binds large fragments too weakly. A star marks what is adsorbed. Each fragment is alone in its cell on a clean face, where a film that grows is crowded and rough. Energies are electronic, with no zero-point energy unless they say so. Against 9 binding energies of H, O and small molecules on Ru, Rh and Ir, derived from measurements, the mean absolute error was 0.33 eV (29% of the mean size) in rev-vdW-DF2, 0.49 (43%) in r²SCAN+rVV10, 0.33 (29%) in optB88-vdW and 0.29 (25%) in RPBE. In rev-vdW-DF2, all of them were too strong. RPBE's error is mostly that of NH₃ and two alkanes, which it binds too weakly or not at all. In rev-vdW-DF2, 7 differences between them of over 0.2 eV (0.61 on average) were 25% off, and 100% had the right sign. So rev-vdW-DF2 missed our pass mark (0.2 eV and 25%, with differences under 50% off and 85% right in sign). Trends between faces are barely tested. No measured case had a halogen, a precursor or a large ligand, or was on Mo or a compound."], "members": [{"member": "Rh(211)", "rev-vdW-DF2": -0.1, "r²SCAN+rVV10": -0.29, "optB88-vdW": 0.0, "RPBE": 0.48}, {"member": "Ru(10-15)", "rev-vdW-DF2": 0.24, "r²SCAN+rVV10": 0.16, "optB88-vdW": 0.36, "RPBE": 0.74}], "agreement": {"margin": 0.05, "all methods but RPBE": {"on_each_member's_sign": {"agree": 1, "disagree": 0, "too_close_to_tell": 1}, "on_each_pair's_order": {"agree": 1, "disagree": 0}}, "all methods": {"on_each_member's_sign": {"agree": 1, "disagree": 1}, "on_each_pair's_order": {"agree": 1, "disagree": 0}}, "r²SCAN+rVV10 against rev-vdW-DF2": {"on_each_member's_sign": {"agree": 2, "disagree": 0}, "on_each_pair's_order": {"agree": 1, "disagree": 0}, "mean_difference": -0.135, "mean_absolute_difference_as_percent_of_the_mean_size": 79.4, "mean_absolute_difference_in_changes_between_members_as_percent_of_their_mean_size": 32.4}, "optB88-vdW against rev-vdW-DF2": {"on_each_member's_sign": {"agree": 1, "disagree": 0, "too_close_to_tell": 1}, "on_each_pair's_order": {"agree": 1, "disagree": 0}, "mean_difference": 0.11, "mean_absolute_difference_as_percent_of_the_mean_size": 64.7, "mean_absolute_difference_in_changes_between_members_as_percent_of_their_mean_size": 5.9}, "RPBE against rev-vdW-DF2": {"on_each_member's_sign": {"agree": 1, "disagree": 1}, "on_each_pair's_order": {"agree": 1, "disagree": 0}, "mean_difference": 0.54, "mean_absolute_difference_as_percent_of_the_mean_size": 317.6, "mean_absolute_difference_in_changes_between_members_as_percent_of_their_mean_size": 23.5}}}, {"quantity": "the barrier, as the rise from the reactants to the highest of them, the top and the products, in eV", "methods_and_checks": ["Plane-wave PAW DFT. rev-vdW-DF2 made the structures and vibrations, from starts that learned potentials proposed, and r²SCAN+rVV10, optB88-vdW and RPBE are single points on those structures. optB88-vdW is close kin to rev-vdW-DF2, so their agreement shows little, and RPBE has no dispersion, so it binds large fragments too weakly. A star marks what is adsorbed. Each fragment is alone in its cell on a clean face, where a film that grows is crowded and rough. Energies are electronic, with no zero-point energy unless they say so. Against 15 barriers of small molecules on Ru, Rh, Ir and NiAl, derived from measurements (three are those of functionals that match molecular beams, one of them RPBE), the mean absolute error was 0.41 eV (46% of the mean size) in rev-vdW-DF2, 0.50 (55%) in r²SCAN+rVV10, 0.35 (39%) in optB88-vdW and 0.16 (18%) in RPBE. On average rev-vdW-DF2 put the 7 from the gas 0.56 eV (77%) too low, the 5 splittings on the surface 0.29 eV (31%) too low and the 3 recombinations 0.28 eV (22%) too high. In rev-vdW-DF2, 29 differences between them of over 0.2 eV (0.87 on average) were 58% off, and 86% had the right sign. So rev-vdW-DF2 missed our pass mark (0.2 eV and 25%, with differences under 50% off and 85% right in sign). RPBE met it. Trends between faces are barely tested. No measured case had a halogen, a precursor or a large ligand, or was on Mo or a silicide."], "members": [{"member": "Rh(211)", "rev-vdW-DF2": 1.42, "r²SCAN+rVV10": 1.39, "optB88-vdW": 1.5, "RPBE": 1.99}, {"member": "Ru(10-15)", "rev-vdW-DF2": 1.56, "r²SCAN+rVV10": 1.57, "optB88-vdW": 1.73, "RPBE": 2.11}], "agreement": {"margin": 0.05, "all methods but RPBE": {"on_each_member's_sign": {"agree": 2, "disagree": 0}, "on_each_pair's_order": {"agree": 1, "disagree": 0}}, "all methods": {"on_each_member's_sign": {"agree": 2, "disagree": 0}, "on_each_pair's_order": {"agree": 1, "disagree": 0}}, "r²SCAN+rVV10 against rev-vdW-DF2": {"on_each_member's_sign": {"agree": 2, "disagree": 0}, "on_each_pair's_order": {"agree": 1, "disagree": 0}, "mean_difference": -0.01, "mean_absolute_difference_as_percent_of_the_mean_size": 1.3, "mean_absolute_difference_in_changes_between_members_as_percent_of_their_mean_size": 28.6}, "optB88-vdW against rev-vdW-DF2": {"on_each_member's_sign": {"agree": 2, "disagree": 0}, "on_each_pair's_order": {"agree": 1, "disagree": 0}, "mean_difference": 0.125, "mean_absolute_difference_as_percent_of_the_mean_size": 8.4, "mean_absolute_difference_in_changes_between_members_as_percent_of_their_mean_size": 64.3}, "RPBE against rev-vdW-DF2": {"on_each_member's_sign": {"agree": 2, "disagree": 0}, "on_each_pair's_order": {"agree": 1, "disagree": 0}, "mean_difference": 0.56, "mean_absolute_difference_as_percent_of_the_mean_size": 37.6, "mean_absolute_difference_in_changes_between_members_as_percent_of_their_mean_size": 14.3}}}]}